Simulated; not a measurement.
{"formula": "Fe2MoSi", "space_group": "P4/mmm", "property": "orbital make-up of the electronic states", "method": {"name": "r²SCAN, with Löwdin's projections of the states", "program": "our DFT code", "known_error": "In our tests on 61 crystals, our DFT code and VASP agreed within 0.05 eV on a centre and 1 point on a share nine times in ten, but another choice of orbitals often changes a share by 10 to 60% of itself, and typically moves a centre by 0.1 eV, or by 0.3 for an early metal's d and 0.7 for a metal's p."}, "notes": ["Our DFT code projects the states on free atoms' orbitals, made orthogonal by Löwdin's method, and our own script averages over energy, so counts and shares are approximate.", "A shell's centre is the mean energy of the middle 80% of its filled states, over all its element's atoms, and its marks are the means around their 10% and 90% points. Its count includes its share of the bonds, so a formally empty shell has one too.", "Energies are from the Fermi level, and states are counted down to −12 eV, or −17 for Mo 4d and Si 3p. A shell may have gaps between its marks, so its centre is a mean and needn't be a level. Weight in a distant band can pull a mark far out, and the centre too.", "Densities of states are of both spins, and are converged to about 5%, except beside narrow peaks and in dips. Those at the Fermi level are averaged over about 0.1 eV, so beside a steep edge they take in its tail.", "The rest of the states lies in shells that aren't named, such as most elements' outer s, or in no orbital, as between the atoms. Most metals' empty p shells aren't projected on, so their neighbours' counts and shares take in part of that weight.", "The remaining notes are on the crystal's structure and ground state.", "r²SCAN puts the magnetic metals Cr, Fe and Co too low in energy beside many of their compounds, so one that has been made can seem unstable, most of all where that element is among its competing phases.", "r²SCAN can give a metal moments that are too large, or that the real one lacks, and can choose the wrong order."], "structure": {"cell": {"a": 2.96, "c": 5.685}, "sites": [["Fe", "2g", 0, 0, 0.2694], ["Mo", "1c", 0.5, 0.5, 0], ["Si", "1d", 0.5, 0.5, 0.5]], "relaxed_in": "r²SCAN", "starting_structure": "a calculated one from the Alexandria database"}, "values": {"filled_shells": {"Fe 3d": {"electrons_per_atom": 6.8, "centre_eV": -2.69, "lower_mark_eV": -4.9, "upper_mark_eV": -0.9}, "Mo 4d": {"electrons_per_atom": 5.4, "centre_eV": -2.75, "lower_mark_eV": -5.1, "upper_mark_eV": -0.8}, "Si 3p": {"electrons_per_atom": 3.0, "centre_eV": -4.82, "lower_mark_eV": -8.3, "upper_mark_eV": -1.7}}, "states_at_the_fermi_level_per_eV_per_atom": 0.25, "mean_states_per_eV_per_atom_in_ranges_from_the_fermi_level": {"−1.5 to 0 eV": 0.97, "−0.3 to 0 eV": 0.29, "0 to 0.3 eV": 0.25, "0 to 1.5 eV": 0.7}, "shares_at_the_fermi_level_percent": {"Fe 3d": 56, "Mo 4d": 27, "Si 3p": 7, "the rest": 10}, "states_at_the_fermi_level_per_eV_per_atom_of_its_element": {"Fe 3d": 0.27, "Mo 4d": 0.27, "Si 3p": 0.07}}, "ground_state": {"method": "r²SCAN", "program": "our DFT code", "energy_above_hull_meV_per_atom": 198, "magnetic_order": "antiferromagnetic"}, "notes_on_the_results": {"notes": ["Within 1.5 eV of the Fermi level the density of states, per eV and atom and averaged over about 0.1 eV, is highest (1.74) at −1.40 eV. It stays above half of that from −1.93 to −0.63 eV, which reaches beyond those 1.5 eV. Within 1.5 eV of the Fermi level it is lowest (0.24) at +0.10 eV."]}, "run_times": {"this_property": ["Our DFT code, r²SCAN single point with density of states (8 atoms, 9×9×9 k-mesh, 17×17×17 k-mesh for the density of states, spin-polarised): 16 s on 16 vCPUs (AMD EPYC)."]}}